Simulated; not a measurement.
{"fragment": "CH3N(CH2)CH2CHN(CH2)CH3", "formula": "C6H13N2", "face": "CoSi(100)", "about": "Part of a network of reactions for the thermal atomic layer deposition of CoSi on itself. The slab was cut from the crystal at rev-vdW-DF2's lattice (a = 4.419 Å), and is 7.5 Å thick, with its lowest 50% of atoms held and Co and Si outermost. In rev-vdW-DF2 it had the lowest surface energy, by only 1 to 3%, of 29 endings of 6 low-index faces that aren't polar, each in its smallest cell, at chemical potentials midway between those of the film's equilibria with its two neighbouring solids. In rev-vdW-DF2's tests of this slab with Cl, CO and an adatom, a finer k-mesh than the energies' moved an energy of adsorption by up to 0.008 eV (0.5%), a wider cell (where the site was the same) by 0.005 eV (0.3%), and more held layers by 0.01 eV (0.7%), where the percentages are of those energies' mean size. The clean slab has no moment in rev-vdW-DF2, but r²SCAN+rVV10 has a magnetic state that is 20 meV an atom lower, which isn't used.", "method": "Plane-wave PAW DFT. rev-vdW-DF2 made the structures and vibrations, from starts that learned potentials proposed, and r²SCAN+rVV10, optB88-vdW and RPBE are single points on those structures. optB88-vdW is close kin to rev-vdW-DF2, so their agreement shows little, and RPBE has no dispersion, so it binds large fragments too weakly. A star marks what is adsorbed. Each fragment is alone in its cell on a clean face, where a film that grows is crowded and rough. Energies are electronic, with no zero-point energy unless they say so. The slab is Co48Si48, with its lowest 48 atoms held, in a cell of 1.17 nm² by 25 Å, with a dipole correction. Its k-mesh is 2×2 shifted for structures and 3×3 for energies, which are extrapolated from a Gaussian smearing of 0.2 eV. Each energy had a search for lower electronic states. rev-vdW-DF2's also tested for a magnet, and the other methods have spin only where it found one. Free molecules and solids were relaxed in rev-vdW-DF2 too, in cells and meshes of their own, and each method has one cutoff for them and the slab. Atoms count as bonded within 1.22 times the sum of their covalent radii plus 0.1 Å, and hollows of different stacking aren't told apart. Wavenumbers are with the slab held still, so by the reduced mass the stretch of a bond to one of its atoms is too low, by up to about half where that atom is much the lighter.", "search": "The learned potential PET-MAD relaxed 112 starts, which were made by docking it at random sites. It then tried 96 changes to the lowest. Another learned potential relaxed 144 more starts. DFT relaxed 5 of the proposed structures.", "known_errors": ["Against 9 binding energies of H, O and small molecules on Ru, Rh and Ir, derived from measurements, the mean absolute error was 0.33 eV (29% of the mean size) in rev-vdW-DF2, 0.49 (43%) in r²SCAN+rVV10, 0.33 (29%) in optB88-vdW and 0.29 (25%) in RPBE. In rev-vdW-DF2, all of them were too strong. RPBE's error is mostly that of NH₃ and two alkanes, which it binds too weakly or not at all. In rev-vdW-DF2, 7 differences between them of over 0.2 eV (0.61 on average) were 25% off, and 100% had the right sign. So rev-vdW-DF2 missed our pass mark (0.2 eV and 25%, with differences under 50% off and 85% right in sign). Trends between faces are barely tested. No measured case had a halogen, a precursor or a large ligand, or was on Mo or a compound.", "A random 75 early fragments were searched again, about three times as hard and from another seed. In rev-vdW-DF2 that found a state over 0.1 eV lower (3% of a mean formation energy) in 6 of them, by at most 0.8 eV. The larger ones among them had had about 50 to 65 starts on PET-MAD, where later ones have 112."], "first_starts_that_became_something_else_on_PET-MAD": {"cyclo[CH2CHN(CH2)(CH3)CH2N(CH3)]*": 1, "cyclo[CH2CH2N(CH3)CH2CHN(CH3)]*": 1, "CH3N(CH)CH2CHN(CH2)CH3* + H*": 1, "cyclo[CH(N(CH2)(CH3))CH2N(CH3)CH2]*": 1}, "formation_energy_eV": {"reaction": "6 CH4(g) + 2 NH3(g) → CH3N(CH2)CH2CHN(CH2)CH3* + 8.5 H2(g)", "rev-vdW-DF2": 5.2, "r²SCAN+rVV10": 5.82, "optB88-vdW": 5.2, "RPBE": 8.53, "range": "3.33 eV, 54% of their mean size (0.62 eV without RPBE)", "signs": "agree"}, "in_rev-vdW-DF2": {"bonded": "C to 1 Co (×2); N to 1 Co (×2); C to 1 Si", "bonds_to_the_slab_Å": {"C1–Co(s)": [1.96], "N4–Co(s)": [2.03], "C9–Si(s)": [1.96], "N14–Co(s)": [2.02], "C15–Co(s)": [1.99]}, "own_bonds_Å": {"C1–N4": 1.41, "N4–C5": 1.47, "N4–C9": 1.5, "C9–C11": 1.52, "C11–N14": 1.48, "N14–C15": 1.42, "N14–C18": 1.47}, "bader_charge_e": -0.6, "bader_charges_e": {"C1": 0.21, "N4": -1.01, "C5": 0.32, "C9": -0.25, "C11": 0.31, "N14": -1.0, "C15": 0.19, "C18": 0.31}, "work_function_eV": {"clean": 4.79, "with_it": 3.36}, "d_band_centre_of_the_bonded_atoms_when_clean_eV": -1.05, "largest_move_of_a_slab_atom_Å": 0.27, "poses_and_their_eV_above_it_on_the_structures_mesh": [["C to 1 Co (×2); N to 1 Co (×2); C to 1 Si", 0.0], ["C to 1 Co (×2); N to 1 Co (×2); C to 1 Si", 0.17], ["C to 1 Co (×2); N to 1 Co; C to 1 Si", 0.21], ["C to 1 Si; N to 1 Co; C to 1 Co (×2); N to 1 Si", 0.26], ["C to 1 Si (×2); N to 1 Co (×2); C to 1 Co", 0.28]], "structure_Å": "C1 0.00 0.00 1.90; H2 0.77 -0.63 2.37; H3 0.14 1.07 2.08; N4 -1.31 -0.53 2.01; C5 -1.50 -1.75 2.80; H6 -1.73 -1.48 3.85; H7 -2.33 -2.34 2.38; H8 -0.58 -2.35 2.77; C9 -2.52 0.35 1.97; H10 -3.32 -0.21 2.47; C11 -2.32 1.72 2.60; H12 -2.37 1.68 3.71; H13 -1.35 2.14 2.31; N14 -3.33 2.70 2.12; C15 -4.66 2.26 1.95; H16 -5.41 2.93 2.38; H17 -4.86 1.21 2.20; C18 -3.14 4.01 2.75; H19 -2.15 4.41 2.48; H20 -3.21 3.92 3.85; H21 -3.91 4.69 2.38; Co(s) -0.55 -0.60 0.13; Si(s) -2.87 0.53 0.05; Co(s) -3.86 2.66 0.18"}, "run_times": ["a search for a fragment's poses with the learned potential PET-MAD (117 atoms): 1,457 s on 16 vCPUs (AMD EPYC).", "relaxations with a learned potential, and not DFT (117 atoms): 33 s on one shared H100.", "rev-vdW-DF2 relaxation of a slab, 6 runs (96 to 117 atoms): 26 to 201 s each on 16 vCPUs (AMD EPYC).", "rev-vdW-DF2 single point on a slab, with a search for lower electronic states, 3 runs (96 to 117 atoms): 18 to 763 s each on 16 vCPUs (AMD EPYC).", "r²SCAN+rVV10 single point on a slab, with a search for lower electronic states, 2 runs (96 to 117 atoms): 173 to 251 s each on 16 vCPUs (AMD EPYC).", "optB88-vdW single point on a slab, with a search for lower electronic states, 2 runs (96 to 117 atoms): 42 to 86 s each on 16 vCPUs (AMD EPYC).", "RPBE single point on a slab, with a search for lower electronic states, 2 runs (96 to 117 atoms): 36 to 92 s each on 16 vCPUs (AMD EPYC).", "rev-vdW-DF2 force constants of an adsorbate by finite differences in the DFT code, 4 runs (117 atoms): 626 to 942 s each on 16 vCPUs (AMD EPYC)."]}